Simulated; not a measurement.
{"formula": "Ba8RuAg2", "space_group": "C2/m", "property": "electric field gradients and quadrupole couplings", "method": {"name": "r²SCAN+rVV10", "program": "dft", "known_error": "In our tests on 74 crystals, 83 quadrupole couplings of various elements lay typically 10% from the measured ones, and within 25% four times in five, though small ones can be far off."}, "notes": ["The gradients are for atoms at rest. Vzz is the tensor's principal value of largest size. A coupling is the size of eQVzz/h, for the isotope's tabulated quadrupole moment Q (Stone, IAEA, INDC(NDS)-0833, 2021). A site's number counts its element's sites in the structure's order."], "caution": "Some of these results are doubtful; see the notes after them.", "structure": {"cell": {"a": 15.134, "b": 8.203, "c": 8.577, "beta": 91.28}, "sites": [["Ba", "4i", 0.195, 0, 0.9007], ["Ba", "4i", 0.2951, 0, 0.4108], ["Ba", "8j", 0.0365, 0.2477, 0.2334], ["Ru", "2a", 0, 0, 0], ["Ag", "4i", 0.0919, 0, 0.5453]], "relaxed_in": "r²SCAN+rVV10", "starting_structure": "a calculated one from the Alexandria database"}, "values": {"sites": {"Ba1": {"Vzz_1e21_V_per_m2": -3.57, "asymmetry": 0.65, "Vzz_axis": "at 57° to its shortest bond (to Ru)", "isotope": "137Ba", "quadrupole_coupling_size_MHz": 20.3, "highest_NQR_line_MHz": 10.9}, "Ba2": {"Vzz_1e21_V_per_m2": 4.29, "asymmetry": 0.31, "Vzz_axis": "at 84° to its shortest bond (to Ag)", "isotope": "137Ba", "quadrupole_coupling_size_MHz": 24.5, "highest_NQR_line_MHz": 12.4}, "Ba3": {"Vzz_1e21_V_per_m2": 7.09, "asymmetry": 0.91, "Vzz_axis": "at 18° to its shortest bond (to Ru)", "isotope": "137Ba", "quadrupole_coupling_size_MHz": 40.5, "highest_NQR_line_MHz": 22.9}, "Ru": {"Vzz_1e21_V_per_m2": -1.7, "asymmetry": 0.09, "isotope": "101Ru", "quadrupole_coupling_size_MHz": 19.0, "highest_NQR_line_MHz": 5.68}, "Ag": {"Vzz_1e21_V_per_m2": 6.62, "asymmetry": 0.01}}}, "ground_state": {"method": "r²SCAN+rVV10", "program": "dft", "energy_above_hull_meV_per_atom": 90, "magnetic_order": "none", "kind_of_order_is_decided_in_this_method": false}, "notes_on_the_results": {"notes": ["At Ru and Ag, a coarser mesh of k-points may change the gradient by up to a quarter, or by 0.04 × 10²¹ V/m² where it is small.", "Where the asymmetry is near 1, Vzz's sign and axis say little.", "The remaining notes are on the crystal's structure and ground state.", "No moments are counted, by the atomic spheres and the net moment, but the run that gives the ground state's energy is spin-polarised, which the real crystal may not be. Its spin density's absolute value adds up to 0.25 μB per atom. Other results here may be for a state without spin. A rougher run with a net moment of 1 μB held in the primitive cell lay 7.7 meV per atom lower, so a state with moments probably lies lower."]}, "run_times": {"this_property": ["r²SCAN+rVV10 single point with electric field gradients, 2 runs (11 atoms): 21 s (180 k-points) and 41 s (384 k-points) on 16 vCPUs (Intel Xeon)."]}}